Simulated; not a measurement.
{"formula": "RbTlPbF6", "space_group": "P312", "property": "band gap", "method": {"name": "HSE06, without phonons or spin–orbit coupling, but for the values that name the coupling", "program": "dft"}, "notes": ["HSE06's band edges were sought on its k-mesh, at points where the ground state's bands lie at or near their edges, and where its own levels pointed to a narrower gap. So a place that symmetry doesn't fix is usually taken from those bands, and is only rough.", "The change that spin–orbit coupling makes to the gap is from HSE06 made self-consistent with it.", "Coordinates of k are in the reciprocal axes of the conventional cell."], "structure": {"cell": {"a": 6.343, "c": 5.472}, "sites": [["Rb", "1a", 0, 0, 0], ["Tl", "1d", "1/3", "2/3", 0.5], ["Pb", "1f", "2/3", "1/3", 0.5], ["F", "6l", 0.0304, 0.3872, 0.2885]], "relaxed_in": "r²SCAN", "starting_structure": "a calculated one from the Alexandria database"}, "values": {"band_gap_eV": 4.65, "gap_type": "indirect, but nearly direct", "valence_top_at": "near k = (0.67, −0.33, 0.25)", "conduction_bottom_at": "M", "least_direct_gap_eV": 4.67, "least_direct_gap_at": "near k = (0.67, −0.33, 0.07)", "band_gap_with_spin_orbit_eV": 4.57, "gap_type_with_spin_orbit": "direct, or nearly so", "least_direct_gap_with_spin_orbit_eV": 4.57}, "ground_state": {"method": "r²SCAN", "program": "dft", "energy_above_hull_meV_per_atom": 69, "band_gap_eV": 3.63, "band_gap_with_spin_orbit_eV": 3.57, "magnetic_order": "none"}, "notes_on_the_results": {"on_the_method": {"known_error": "In our tests on ten ionic halides to which it gave 4 to 6 eV, HSE06 was 1.1 to 2.6 eV narrower than the measured band gap."}}, "run_times": {"this_property": ["HSE06 single point with band energies, 2 runs (9 atoms, bands at 4 k-points): 20 s (36 k-points) and 20 s (3×3×3 k-mesh) on 16 vCPUs.", "HSE06+SOC single point with band energies (9 atoms, 3×3×3 k-mesh, bands at 4 k-points): 2.4 min on 16 vCPUs (AMD EPYC).", "Together these used 49 vCPU-minutes."]}}